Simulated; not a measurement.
{"formula": "La2CuTiSe5", "space_group": "Cmc2_1", "property": "electric field gradients and quadrupole couplings", "method": {"name": "r²SCAN", "program": "dft", "known_error": "In our tests on 74 crystals, none a known magnet or with a U, 83 quadrupole couplings lay typically 10% from the measured ones, but small ones can be far off, and in four salts with nearly degenerate d orbitals Fe's Mössbauer splittings were mostly 1.6 to 3 times too large."}, "notes": ["The gradients are for atoms at rest. Vzz is the tensor's principal value of largest size. A coupling is the size of eQVzz/h, for the isotope's tabulated quadrupole moment Q (Stone, IAEA, INDC(NDS)-0833, 2021). A site's number counts its element's sites in the structure's order.", "The gradients are those of the magnetic state, whose order, uneven filling of the orbitals or slight distortion can give a site a gradient or an asymmetry that the structure's symmetry forbids. Where it makes a site's atoms differ, the largest is given. An NQR line leaves out the hyperfine field of that order, which would split it.", "The remaining notes are on the crystal's structure and ground state.", "r²SCAN can choose the wrong magnetic order, or give one to a crystal that really has none."], "caution": "Some of these results are doubtful; see the notes after them.", "structure": {"cell": {"a": 4.068, "b": 17.405, "c": 11.926}, "sites": [["La", "4a", 0, 0.1169, 0], ["La", "4a", 0, 0.1266, 0.3851], ["Cu", "4a", 0, 0.4303, 0.2499], ["Ti", "4a", 0, 0.1893, 0.6825], ["Se", "4a", 0, 0.0493, 0.6468], ["Se", "4a", 0, 0.2919, 0.0348], ["Se", "4a", 0, 0.3038, 0.333], ["Se", "4a", 0, 0.3475, 0.6894], ["Se", "4a", 0, 0.499, 0.9215]], "relaxed_in": "r²SCAN", "starting_structure": "a calculated one from the Alexandria database"}, "values": {"sites": {"La1": {"Vzz_1e21_V_per_m2": 6.44, "asymmetry": 0.52, "isotope": "139La", "quadrupole_coupling_size_MHz": 32.1, "highest_NQR_line_MHz": 6.68}, "La2": {"Vzz_1e21_V_per_m2": -5.25, "asymmetry": 0.84, "isotope": "139La", "quadrupole_coupling_size_MHz": 26.2, "highest_NQR_line_MHz": 5.18}, "Cu": {"Vzz_1e21_V_per_m2": 4.02, "asymmetry": 0.25, "Vzz_axis": "towards a neighbouring Se", "isotope": "63Cu", "quadrupole_coupling_size_MHz": 21.4, "highest_NQR_line_MHz": 10.8}, "Ti": {"Vzz_1e21_V_per_m2": 2.79, "asymmetry": 0.17, "isotope": "49Ti", "quadrupole_coupling_size_MHz": 16.7, "highest_NQR_line_MHz": 3.56}, "Se1": {"Vzz_1e21_V_per_m2": -6.69, "asymmetry": 0.32}, "Se2": {"Vzz_1e21_V_per_m2": -6.65, "asymmetry": 0.65}, "Se3": {"Vzz_1e21_V_per_m2": -3.99, "asymmetry": 0.68}, "Se4": {"Vzz_1e21_V_per_m2": 2.29, "asymmetry": 0.44}, "Se5": {"Vzz_1e21_V_per_m2": 3.08, "asymmetry": 0.53}}}, "ground_state": {"method": "r²SCAN", "program": "dft", "energy_above_hull_meV_per_atom": 16, "magnetic_order": "antiferromagnetic"}, "notes_on_the_results": {"notes": ["By Löwdin's projections, Cu's d orbitals hold 9.75 electrons, and dxy + dx²−y² − (dxz + dyz)/2 − dz² is +0.03, with z along the axis of Vzz. These counts move charge from anions to cations, so they compare only between sites with like neighbours, and to about 0.03 electron. A positive imbalance makes Vzz more positive, but uneven p orbitals, which aren't counted, often outweigh it.", "Where the asymmetry is near 1, Vzz's sign and axis say little.", "The remaining notes are on the crystal's structure and ground state.", "Without a U, the gap in r²SCAN of a compound with moments on an open d shell can be several times too narrow."]}, "run_times": {"this_property": ["r²SCAN single point with electric field gradients (36 atoms, 72 k-points, spin-polarised): 2.7 min on 16 vCPUs (AMD EPYC).", "r²SCAN single point (36 atoms, 72 k-points, spin-polarised): 4.2 min on 16 vCPUs (AMD EPYC).", "Together these used 1.9 vCPU-hours."]}}